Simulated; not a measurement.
{"subject": "Diffusion of Ni in place of Ru, with one Ru vacancy, along the Σ3 (112)[1-10] symmetric tilt boundary of RuAl (CsCl type)", "series": ["Vacancies, alone or with a guest, diffusing along the Σ3 (112)[1-10] symmetric tilt boundary of RuAl (CsCl type), in which the moving element changes", "Diffusion of Ni in place of Ru, with one Ru vacancy, along grain boundaries of RuAl (CsCl type), in which the boundary changes"], "method": "Plane-wave PAW r²SCAN, at a cutoff of 480 eV, with no spin–orbit coupling, zero-point energy, tunnelling or entropy. The periodic cell has 176 sites and one defect, 9.9 Å from its images. Its size is fixed, as are the atoms at its second boundary, 13.5 Å away. The perfect crystal's cell has 128 sites, and meshes that are about as dense. A learned potential proposed the defect's forms and the hops between them, some of several atoms at once, within about 4.5 Å of the boundary. An optimiser of ours then relaxed on r²SCAN's forces the forms that might be lowest, and the forms and saddles of the lowest routes, aiming at 0.03 eV/Å, on 4 k-points and with a Gaussian smearing of 0.25 eV. It passed by those of the host's hops that the potential, corrected by the case's DFT results, put about 0.3 eV or more under their route's top. Hops in which atoms pass from site to site in a ring round the cell, or that take an antisite about half its width from the rest of the defect, were left out. Each relaxed hop was traced from end to end, in steps that move no atom by more than about 1 Å, so a short one may have no points but its ends and its top. No frequencies were calculated. Each energy is a single point on 24 k-points, with a search for lower electronic states, extrapolated from a smearing of 0.15 eV. There the program solves a few k-points and interpolates to the rest, and the search's trials take a coarser mesh. The other methods are such single points on r²SCAN's deciding structures, on 24 k-points, scaled to their own volume of RuAl: PBEsol (360 eV, lengths × 0.9975) and RPBE (360 eV, lengths × 1.0131). Lengths, charges and moments are r²SCAN's. A route is a chain of hops that carries Ni on without end, at least partly along the named direction, and its migration barrier is its highest point over that defect's lowest form. A guest and its vacancy or extra atom travel together, within about half the cell's width, so routes on which they part are left out. Of the host's atoms only Ru was sent from site to site, so forms and routes with antisites weren't sought, though any that turned up count. They could raise or lower the barrier. Each migration barrier counts from the lowest state in its own cell, so where the boundary binds the mover it can have a higher one than the crystal and still carry more.", "known_errors": "In random cases without a gap, a second search, twice as hard and on another potential, changed the easiest direction's value by 0.03 eV on average (2% of the mean value), and by over 0.1 eV in 4 of 32, and the other direction's by 0.02 eV on average (1% of the mean value), and by over 0.1 eV in 3 of 32. In tests, mostly of metals' grain boundaries, a new search in a cell of about twice the area changed the easiest direction's value by 0.15 eV on average (8% of the mean value), and by over 0.1 eV in 7 of 12, and the other direction's by 0.13 eV on average (6% of the mean value), and by over 0.1 eV in 3 of 11. One ordered boundary or interface at 0 K isn't a real one, which is more disordered and has many routes. ", "lab_check": "Too few measurements could be compared to pass or fail our migration barriers in conducting compounds. The mean error of r²SCAN was 1.56 eV for 3 loosely measured activation energies of guests in films of TiN (205% of their size, with all of ours too high). Such measurements disagree widely, and a film may have open gaps between its grains.", "clean_boundary": {"method": "r²SCAN", "crystal": "CsCl type", "sigma": 3, "disorientation_deg": 60.0, "energy_J_m2": 0.633, "excess_volume_A": 0.14, "work_of_separation_J_m2": 4.86, "roomiest_hole_radius_A": 1.87, "roomiest_hole_radius_in_the_bulk_A": 1.67, "repeat_in_coincidence_cells": 1, "found_by": "A search of 1,492 trials on interatomic potentials, ranked by the learned PET-MAD, varied the grains' slide, the boundary's number of atoms and its repeat, at the crystal's composition. r²SCAN relaxed the lowest candidates, and this is the lowest of those that ended soundly, or the simplest that ties with it."}, "doubts": ["Some of these results are doubtful; see the notes after them."], "in_the_perfect_crystal": [{"defect": "Ni in place of Ru, with one Ru vacancy", "searched": {"PET-MAD": {"starts": 20, "forms": 5, "paths": 7}, "r²SCAN": {"forms": 5, "paths": 4, "further_tops_looked_at": 1}}, "forms": [{"form": "A", "Ni": {"neighbours_A": {"Al": [2.59, 2.59, 2.59, 2.59, 2.59, 2.59, 2.59, 2.59], "Ru": [2.94, 2.95, 2.95, 2.95, 2.95, 2.96]}, "next_atom_beyond_those_A": 4.21, "Voronoi_volume_A3": 13.2, "from_the_nearest_Ru_site_A": 0.0, "Bader_charge_e": -1.06, "moment_muB": -0.0}, "emptiest_Ru_site_before_it_was_emptied": {"neighbours_A": {"Al": [2.58, 2.58, 2.58, 2.58, 2.58, 2.58, 2.58, 2.58], "Ru": [2.98, 2.98, 2.98, 2.98, 2.98, 2.98]}, "next_atom_beyond_those_A": 4.22, "Voronoi_volume_A3": 13.3}, "nearest_atom_to_that_site_now_A": 2.6, "Ni_to_that_A": 6.67, "over_the_lowest_form_eV": {"r²SCAN": 0.0}}, {"form": "B", "Ni": {"neighbours_A": {"Al": [2.57, 2.57, 2.57, 2.57, 2.62, 2.62, 2.62, 2.62], "Ru": [2.92, 2.92, 2.92, 2.92, 2.92]}, "next_atom_beyond_those_A": 4.18, "Voronoi_volume_A3": 13.5, "from_the_nearest_Ru_site_A": 0.06, "Bader_charge_e": -1.13, "moment_muB": -0.0}, "emptiest_Ru_site_before_it_was_emptied": {"neighbours_A": {"Al": [2.58, 2.58, 2.58, 2.58, 2.58, 2.58, 2.58, 2.58], "Ru": [2.98, 2.98, 2.98, 2.98, 2.98, 2.98]}, "next_atom_beyond_those_A": 4.22, "Voronoi_volume_A3": 13.3}, "nearest_atom_to_that_site_now_A": 2.59, "Ni_to_that_A": 3.04, "over_the_lowest_form_eV": {"r²SCAN": 0.0}}, {"form": "C", "Ni": {"neighbours_A": {"Al": [2.58, 2.58, 2.58, 2.58, 2.58, 2.59, 2.59, 2.59], "Ru": [2.95, 2.95, 2.95, 2.95, 2.95, 2.95]}, "next_atom_beyond_those_A": 4.21, "Voronoi_volume_A3": 13.2, "from_the_nearest_Ru_site_A": 0.01, "Bader_charge_e": -1.08, "moment_muB": -0.0}, "emptiest_Ru_site_before_it_was_emptied": {"neighbours_A": {"Al": [2.58, 2.58, 2.58, 2.58, 2.58, 2.58, 2.58, 2.58], "Ru": [2.98, 2.98, 2.98, 2.98, 2.98, 2.98]}, "next_atom_beyond_those_A": 4.22, "Voronoi_volume_A3": 13.3}, "nearest_atom_to_that_site_now_A": 2.6, "Ni_to_that_A": 5.17, "over_the_lowest_form_eV": {"r²SCAN": 0.01}}, {"form": "D", "Ni": {"neighbours_A": {"Al": [2.59, 2.59, 2.59, 2.59, 2.59, 2.59, 2.59, 2.59], "Ru": [2.94, 2.95, 2.95, 2.95, 2.95, 2.95]}, "next_atom_beyond_those_A": 4.21, "Voronoi_volume_A3": 13.2, "from_the_nearest_Ru_site_A": 0.0, "Bader_charge_e": -0.99, "moment_muB": 0.0}, "emptiest_Ru_site_before_it_was_emptied": {"neighbours_A": {"Al": [2.58, 2.58, 2.58, 2.58, 2.58, 2.58, 2.58, 2.58], "Ru": [2.98, 2.98, 2.98, 2.98, 2.98, 2.98]}, "next_atom_beyond_those_A": 4.22, "Voronoi_volume_A3": 13.3}, "nearest_atom_to_that_site_now_A": 2.59, "Ni_to_that_A": 5.97, "over_the_lowest_form_eV": {"r²SCAN": 0.03}}], "main_hops": [{"hop": 1, "between_forms": ["B", "B"], "atoms_that_move_A": [["Ni", 3.09]], "Ni_at_the_top": {"neighbours_A": {"Al": [2.33, 2.33, 2.33, 2.34]}, "next_atom_beyond_those_A": 3.28, "Voronoi_volume_A3": 17.4, "Bader_charge_e": -1.1, "moment_muB": -0.0}, "top_over_its_two_ends_eV": {"r²SCAN": [1.97, 1.97]}, "top_over_the_lowest_form_eV": {"r²SCAN": 1.98}}, {"hop": 2, "between_forms": ["one that isn't listed", "A"], "atoms_that_move_A": [["Ru", 2.97]], "Ru_at_the_top": {"neighbours_A": {"Al": [2.38, 2.38, 2.38, 2.39]}, "next_atom_beyond_those_A": 3.28, "Voronoi_volume_A3": 17.7, "Bader_charge_e": -1.57, "moment_muB": 0.0}, "top_over_the_lowest_form_eV": {"r²SCAN": 2.1}}, {"hop": 3, "between_forms": ["A", "D"], "atoms_that_move_A": [["Ru", 2.96]], "Ru_at_the_top": {"neighbours_A": {"Al": [2.38, 2.38, 2.38, 2.38]}, "next_atom_beyond_those_A": 3.28, "Voronoi_volume_A3": 17.7, "Bader_charge_e": -1.57, "moment_muB": 0.04}, "top_over_its_two_ends_eV": {"r²SCAN": [2.16, 2.12]}, "top_over_the_lowest_form_eV": {"r²SCAN": 2.16}}], "lowest_route_in_any_direction": {"hops_in_a_repeat": 11, "repeat_A": 2.98, "highest_hop": 3, "migration_barrier_eV": {"r²SCAN": 2.16, "PBEsol": 2.25, "RPBE": 2.01}}}], "at_the_boundary": [{"defect": "Ni in place of Ru, with one Ru vacancy", "searched": {"PET-MAD": {"starts": 76, "forms": 60, "paths": 252}, "r²SCAN": {"forms": 27, "paths": 11, "further_tops_looked_at": 3}}, "forms": [{"form": "A", "Ni": {"height_A": 3.76, "neighbours_A": {"Al": [2.53, 2.56, 2.56, 2.57, 2.57, 2.61, 2.61, 2.61], "Ru": [2.91, 2.91, 2.93, 2.95, 2.95]}, "next_atom_beyond_those_A": 4.16, "Voronoi_volume_A3": 13.3, "from_the_nearest_Ru_site_A": 0.03, "Bader_charge_e": -1.24, "moment_muB": 0.0}, "emptiest_Ru_site_before_it_was_emptied": {"height_A": 1.26, "neighbours_A": {"Ru": [2.51, 2.94, 2.94, 2.97, 2.97, 3.0], "Al": [2.57, 2.61, 2.61, 2.61, 2.64, 2.64, 2.65]}, "next_atom_beyond_those_A": 3.66, "Voronoi_volume_A3": 13.6}, "nearest_atom_to_that_site_now_A": 2.41, "Ni_to_that_A": 3.03, "over_the_lowest_form_eV": {"r²SCAN": 0.0}}, {"form": "B", "Ni": {"height_A": 1.34, "neighbours_A": {"Al": [2.53, 2.55, 2.57, 2.57, 2.6, 2.64, 2.64], "Ru": [2.91, 2.91, 2.91, 2.95, 2.96]}, "next_atom_beyond_those_A": 3.63, "Voronoi_volume_A3": 14.9, "from_the_nearest_Ru_site_A": 0.09, "Bader_charge_e": -0.98, "moment_muB": 0.0}, "emptiest_Ru_site_before_it_was_emptied": {"height_A": 1.26, "neighbours_A": {"Ru": [2.51, 2.94, 2.94, 2.97, 2.97, 3.0], "Al": [2.57, 2.61, 2.61, 2.61, 2.64, 2.64, 2.65]}, "next_atom_beyond_those_A": 3.66, "Voronoi_volume_A3": 13.6}, "nearest_atom_to_that_site_now_A": 2.47, "Ni_to_that_A": 2.6, "over_the_lowest_form_eV": {"r²SCAN": 0.0}}, {"form": "C", "Ni": {"height_A": 1.35, "neighbours_A": {"Al": [2.54, 2.54, 2.56, 2.61, 2.61, 2.62, 2.64], "Ru": [2.57, 2.86, 2.87, 2.89, 2.93]}, "next_atom_beyond_those_A": 3.76, "Voronoi_volume_A3": 13.6, "from_the_nearest_Ru_site_A": 0.11, "Bader_charge_e": -0.99, "moment_muB": 0.0}, "emptiest_Ru_site_before_it_was_emptied": {"height_A": 0.0, "neighbours_A": {"Al": [2.56, 2.6, 2.63, 2.63, 2.68, 2.68, 2.68, 2.68], "Ru": [2.94, 2.94, 2.94, 2.94, 3.07, 3.07]}, "next_atom_beyond_those_A": 4.13, "Voronoi_volume_A3": 14.0}, "nearest_atom_to_that_site_now_A": 2.53, "Ni_to_that_A": 3.03, "over_the_lowest_form_eV": {"r²SCAN": 0.02}}, {"form": "D", "Ni": {"height_A": 1.34, "neighbours_A": {"Al": [2.53, 2.55, 2.56, 2.56, 2.61, 2.66, 2.66], "Ru": [2.59, 2.87, 2.89, 2.92, 2.92, 2.96]}, "next_atom_beyond_those_A": 3.67, "Voronoi_volume_A3": 13.3, "from_the_nearest_Ru_site_A": 0.1, "Bader_charge_e": -0.89, "moment_muB": 0.0}, "emptiest_Ru_site_before_it_was_emptied": {"height_A": 1.26, "neighbours_A": {"Ru": [2.51, 2.94, 2.94, 2.97, 2.97, 3.0], "Al": [2.57, 2.61, 2.61, 2.61, 2.64, 2.64, 2.65]}, "next_atom_beyond_those_A": 3.66, "Voronoi_volume_A3": 13.6}, "nearest_atom_to_that_site_now_A": 2.41, "Ni_to_that_A": 4.22, "over_the_lowest_form_eV": {"r²SCAN": 0.08}}, {"form": "E", "Ni": {"height_A": 2.49, "neighbours_A": {"Al": [2.5, 2.58, 2.58, 2.59, 2.6, 2.61, 2.62, 2.62], "Ru": [2.91, 2.92, 2.96, 2.96, 2.96]}, "next_atom_beyond_those_A": 4.17, "Voronoi_volume_A3": 13.5, "from_the_nearest_Ru_site_A": 0.09, "Bader_charge_e": -1.16, "moment_muB": 0.01}, "emptiest_Ru_site_before_it_was_emptied": {"height_A": 1.26, "neighbours_A": {"Ru": [2.51, 2.94, 2.94, 2.97, 2.97, 3.0], "Al": [2.57, 2.61, 2.61, 2.61, 2.64, 2.64, 2.65]}, "next_atom_beyond_those_A": 3.66, "Voronoi_volume_A3": 13.6}, "nearest_atom_to_that_site_now_A": 2.41, "Ni_to_that_A": 3.05, "over_the_lowest_form_eV": {"r²SCAN": 0.19}}, {"form": "F", "Ni": {"height_A": 2.5, "neighbours_A": {"Al": [2.57, 2.57, 2.59, 2.59, 2.59, 2.6, 2.6, 2.61], "Ru": [2.89, 2.89, 2.94, 2.98, 2.98]}, "next_atom_beyond_those_A": 4.16, "Voronoi_volume_A3": 13.5, "from_the_nearest_Ru_site_A": 0.04, "Bader_charge_e": -1.19, "moment_muB": 0.0}, "emptiest_Ru_site_before_it_was_emptied": {"height_A": 0.0, "neighbours_A": {"Al": [2.56, 2.6, 2.63, 2.63, 2.68, 2.68, 2.68, 2.68], "Ru": [2.94, 2.94, 2.94, 2.94, 3.07, 3.07]}, "next_atom_beyond_those_A": 4.13, "Voronoi_volume_A3": 14.0}, "nearest_atom_to_that_site_now_A": 2.57, "Ni_to_that_A": 3.11, "over_the_lowest_form_eV": {"r²SCAN": 0.24}}, {"form": "G", "Ni": {"height_A": 1.33, "neighbours_A": {"Al": [2.53, 2.56, 2.58, 2.59, 2.62, 2.65, 2.69], "Ru": [2.56, 2.86, 2.86, 2.88, 2.9]}, "next_atom_beyond_those_A": 3.63, "Voronoi_volume_A3": 13.6, "from_the_nearest_Ru_site_A": 0.11, "Bader_charge_e": -1.0, "moment_muB": 0.0}, "emptiest_Ru_site_before_it_was_emptied": {"height_A": 2.46, "neighbours_A": {"Al": [2.54, 2.54, 2.56, 2.58, 2.59, 2.6, 2.6, 2.62], "Ru": [2.97, 2.97, 2.99, 3.04, 3.04, 3.07]}, "next_atom_beyond_those_A": 4.13, "Voronoi_volume_A3": 13.3}, "nearest_atom_to_that_site_now_A": 2.45, "Ni_to_that_A": 3.01, "over_the_lowest_form_eV": {"r²SCAN": 0.26}}, {"form": "H", "Ni": {"height_A": 3.77, "neighbours_A": {"Al": [2.54, 2.56, 2.56, 2.57, 2.59, 2.6, 2.6, 2.61], "Ru": [2.9, 2.9, 2.91, 2.92, 2.98]}, "next_atom_beyond_those_A": 4.15, "Voronoi_volume_A3": 13.2, "from_the_nearest_Ru_site_A": 0.04, "Bader_charge_e": -1.22, "moment_muB": 0.0}, "emptiest_Ru_site_before_it_was_emptied": {"height_A": 2.46, "neighbours_A": {"Al": [2.54, 2.54, 2.56, 2.58, 2.59, 2.6, 2.6, 2.62], "Ru": [2.97, 2.97, 2.99, 3.04, 3.04, 3.07]}, "next_atom_beyond_those_A": 4.13, "Voronoi_volume_A3": 13.3}, "nearest_atom_to_that_site_now_A": 2.46, "Ni_to_that_A": 3.07, "over_the_lowest_form_eV": {"r²SCAN": 0.28}}, {"form": "I", "Ni": {"height_A": 2.48, "neighbours_A": {"Al": [2.53, 2.54, 2.56, 2.58, 2.58, 2.59, 2.6, 2.62], "Ru": [2.93, 2.95, 2.98, 2.99, 3.01, 3.01]}, "next_atom_beyond_those_A": 4.16, "Voronoi_volume_A3": 13.2, "from_the_nearest_Ru_site_A": 0.03, "Bader_charge_e": -1.11, "moment_muB": 0.0}, "emptiest_Ru_site_before_it_was_emptied": {"height_A": 1.26, "neighbours_A": {"Ru": [2.51, 2.94, 2.94, 2.97, 2.97, 3.0], "Al": [2.57, 2.61, 2.61, 2.61, 2.64, 2.64, 2.65]}, "next_atom_beyond_those_A": 3.66, "Voronoi_volume_A3": 13.6}, "nearest_atom_to_that_site_now_A": 2.45, "Ni_to_that_A": 4.63, "over_the_lowest_form_eV": {"r²SCAN": 0.28}}, {"form": "J", "Ni": {"height_A": 2.45, "neighbours_A": {"Al": [2.52, 2.55, 2.56, 2.58, 2.58, 2.61, 2.63, 2.65], "Ru": [2.89, 2.92, 2.92, 2.97, 2.99]}, "next_atom_beyond_those_A": 4.13, "Voronoi_volume_A3": 13.4, "from_the_nearest_Ru_site_A": 0.04, "Bader_charge_e": -1.19, "moment_muB": 0.0}, "emptiest_Ru_site_before_it_was_emptied": {"height_A": 3.74, "neighbours_A": {"Al": [2.53, 2.57, 2.57, 2.57, 2.57, 2.58, 2.58, 2.59], "Ru": [2.96, 2.96, 2.98, 3.0, 3.04, 3.04]}, "next_atom_beyond_those_A": 4.19, "Voronoi_volume_A3": 13.2}, "nearest_atom_to_that_site_now_A": 2.47, "Ni_to_that_A": 3.08, "over_the_lowest_form_eV": {"r²SCAN": 0.33}}, {"form": "K", "Ni": {"height_A": 2.46, "neighbours_A": {"Al": [2.56, 2.56, 2.59, 2.6, 2.6, 2.61, 2.61, 2.63], "Ru": [2.92, 2.92, 2.96, 2.97, 3.0, 3.0]}, "next_atom_beyond_those_A": 4.16, "Voronoi_volume_A3": 13.3, "from_the_nearest_Ru_site_A": 0.05, "Bader_charge_e": -1.02, "moment_muB": 0.0}, "emptiest_Ru_site_before_it_was_emptied": {"height_A": 2.46, "neighbours_A": {"Al": [2.54, 2.54, 2.56, 2.58, 2.59, 2.6, 2.6, 2.62], "Ru": [2.97, 2.97, 2.99, 3.04, 3.04, 3.07]}, "next_atom_beyond_those_A": 4.13, "Voronoi_volume_A3": 13.3}, "nearest_atom_to_that_site_now_A": 2.48, "Ni_to_that_A": 4.92, "over_the_lowest_form_eV": {"r²SCAN": 0.64}}], "main_hops": [{"hop": 1, "between_forms": ["E", "G"], "atoms_that_move_A": [["Ni", 3.09]], "Ni_at_the_top": {"height_A": 1.86, "neighbours_A": {"Al": [2.32, 2.34, 2.36, 2.37]}, "next_atom_beyond_those_A": 3.21, "Voronoi_volume_A3": 17.2, "Bader_charge_e": -1.08, "moment_muB": -0.0}, "top_over_its_two_ends_eV": {"r²SCAN": [1.8, 1.74]}, "top_over_the_lowest_form_eV": {"r²SCAN": 2.0}}, {"hop": 2, "between_forms": ["D", "C"], "atoms_that_move_A": [["Ru", 2.94]], "Ru_at_the_top": {"height_A": 0.67, "neighbours_A": {"Al": [2.38, 2.42, 2.49, 2.73], "Ru": [2.45]}, "next_atom_beyond_those_A": 3.19, "Voronoi_volume_A3": 17.8, "Bader_charge_e": -1.42, "moment_muB": 0.0}, "top_over_its_two_ends_eV": {"r²SCAN": [1.96, 2.01]}, "top_over_the_lowest_form_eV": {"r²SCAN": 2.03}}, {"hop": 3, "between_forms": ["I", "K"], "atoms_that_move_A": [["Ru", 2.99]], "Ru_at_the_top": {"height_A": 1.8, "neighbours_A": {"Al": [2.4, 2.4, 2.42, 2.43]}, "next_atom_beyond_those_A": 3.24, "Voronoi_volume_A3": 17.6, "Bader_charge_e": -1.52, "moment_muB": 0.01}, "top_over_its_two_ends_eV": {"r²SCAN": [1.79, 1.44]}, "top_over_the_lowest_form_eV": {"r²SCAN": 2.07}}, {"hop": 4, "between_forms": ["J", "H"], "atoms_that_move_A": [["Ni", 3.11]], "Ni_at_the_top": {"height_A": 3.13, "neighbours_A": {"Al": [2.32, 2.32, 2.33, 2.33]}, "next_atom_beyond_those_A": 3.24, "Voronoi_volume_A3": 17.3, "Bader_charge_e": -1.08, "moment_muB": 0.01}, "top_over_its_two_ends_eV": {"r²SCAN": [2.17, 2.22]}, "top_over_the_lowest_form_eV": {"r²SCAN": 2.5}}, {"hop": 5, "between_forms": ["F", "K"], "atoms_that_move_A": [["Ru", 3.06]], "Ru_at_the_top": {"height_A": 1.25, "neighbours_A": {"Al": [2.38, 2.4, 2.4, 2.42]}, "next_atom_beyond_those_A": 3.24, "Voronoi_volume_A3": 18.2, "Bader_charge_e": -1.73, "moment_muB": -0.01}, "top_over_its_two_ends_eV": {"r²SCAN": [2.65, 2.25]}, "top_over_the_lowest_form_eV": {"r²SCAN": 2.89}}], "lowest_route_along_[1-10]": {"hops_in_a_repeat": 12, "repeat_A": {"[1-10]": 4.22, "[11-1]": 0.0}, "highest_hop": 3, "migration_barrier_eV": {"r²SCAN": 2.07, "PBEsol": 2.16, "RPBE": 1.97}}, "lowest_route_along_[11-1]": {"hops_in_a_repeat": 14, "repeat_A": {"[1-10]": 0.0, "[11-1]": 5.17}, "highest_hop": 5, "migration_barrier_eV": {"r²SCAN": 2.89, "PBEsol": 2.99, "RPBE": 2.71}}}], "result": {"in the perfect crystal": {"migration_barrier_eV": {"r²SCAN": 2.16, "PBEsol": 2.25, "RPBE": 2.01}}, "along [1-10]": {"migration_barrier_eV": {"r²SCAN": 2.07, "PBEsol": 2.16, "RPBE": 1.97}}, "along [11-1]": {"migration_barrier_eV": {"r²SCAN": 2.89, "PBEsol": 2.99, "RPBE": 2.71}}, "segregation_energy_eV_negative_if_bound": {"r²SCAN": -0.22, "PBEsol": -0.27, "RPBE": -0.27}, "easiest_top_over_the_lowest_state_in_the_perfect_crystal_eV": {"r²SCAN": 1.85, "PBEsol": 1.89, "RPBE": 1.7}, "easiest_direction_less_the_perfect_crystal_eV": {"r²SCAN": -0.08, "PBEsol": -0.09, "RPBE": -0.04}, "agreement": "In r²SCAN and PBEsol the migration barrier is lower along the boundary. In RPBE the difference is within 0.05 eV of zero. They span 0.05 eV, or 56% of the largest.", "with_the_segregation_energy_counted": {"about": "That difference plus the segregation energy is the change in the activation energy of the flux that this defect carries, while it's dilute and in equilibrium with the perfect crystal. A strongly bound one soon fills its sites, and then gains less. Another defect may carry more.", "easiest_direction_less_the_perfect_crystal_eV": {"r²SCAN": -0.31, "PBEsol": -0.36, "RPBE": -0.31}, "agreement": "The methods agree on the sign. In r²SCAN, PBEsol and RPBE that flux has a lower activation energy along the boundary. They span 0.05 eV, or 14% of the largest."}, "log10_rates": {"about": "The common logarithm of (kT/h) exp(−E/kT), per second, with that migration barrier as E. The prefactor is assumed, and entropies and correlation are left out, so it may be off by a few powers of ten. It's for a defect that is already there.", "at_100_C": {"easiest direction": {"r²SCAN": -15.1, "PBEsol": -16.3, "RPBE": -13.7, "spread": 2.6}, "perfect crystal": {"r²SCAN": -16.3, "PBEsol": -17.5, "RPBE": -14.3, "spread": 3.2}}, "at_400_C": {"easiest direction": {"r²SCAN": -2.4, "PBEsol": -3.0, "RPBE": -1.6, "spread": 1.4}, "perfect crystal": {"r²SCAN": -3.0, "PBEsol": -3.7, "RPBE": -1.9, "spread": 1.8}}}}, "structures": {"of": "Ni in place of Ru, with one Ru vacancy, at the boundary, relaxed in r²SCAN", "cell_A": [[8.4373, 5.1668, 0.0], [-8.4373, 5.1668, 0.0], [0.0, 0.0, 27.0687]], "boundary_at_z_A": 13.53, "symbols": "Al Al Al Al Al Al Al Al Al Al Al Al Ru Ru Ru Ru Ru Ru Ru Ru Ru Ru Ru Ru Al Al Al Al Al Al Al Al Al Al Al Al Al Al Al Al Al Al Al Al Al Al Al Al Al Al Al Al Al Al Al Al Al Al Al Al Al Al Al Al Al Al Al Al Al Al Al Al Al Al Al Al Al Al Al Al Al Al Al Al Al Al Al Al Al Al Al Al Al Al Al Al Al Al Al Al Ru Ru Ru Ru Ru Ru Ru Ru Ru Ru Ru Ru Ru Ru Ru Ru Ru Ru Ru Ru Ru Ru Ru Ru Ru Ru Ru Ru Ru Ru Ru Ru Ru Ru Ru Ru Ru Ru Ru Ru Ru Ru Ru Ru Ru Ru Ru Ru Ru Ru Ru Ru Ru Ru Ru Ru Ru Ru Ru Ru Ru Ru Ru Ru Ru Ru Ru Ru Ru Ru Ru Ru Ru Ru Ni", "lowest_form_A": [[-3.16, 6.12, 0.0], [-1.06, 7.74, 1.36], [-1.06, 7.74, 25.71], [1.06, 0.95, 0.0], [3.16, 2.57, 1.36], [3.16, 2.57, 25.71], [1.06, 6.12, 0.0], [3.16, 7.74, 1.36], [3.16, 7.74, 25.71], [5.27, 6.12, 0.0], [7.38, 7.74, 1.36], [7.38, 7.74, 25.71], [-3.16, 8.68, 0.0], [-1.06, 10.3, 1.26], [-1.06, 10.3, 25.81], [1.06, 3.52, 0.0], [3.16, 5.14, 1.26], [3.16, 5.14, 25.81], [1.06, 8.68, 0.0], [3.16, 10.3, 1.26], [3.16, 10.3, 25.81], [5.27, 8.68, 0.0], [7.38, 10.3, 1.26], [7.38, 10.3, 25.81], [-3.17, 9.43, 2.52], [-1.06, 6.04, 3.75], [-3.16, 7.73, 4.92], [-1.05, 9.48, 6.17], [-3.16, 6.01, 7.36], [-1.05, 7.76, 8.6], [-3.16, 9.46, 9.77], [-1.05, 6.04, 11.03], [-3.16, 7.6, 12.2], [-1.05, 9.39, 13.52], [-3.16, 7.82, 14.88], [-1.06, 6.06, 16.05], [-3.16, 9.48, 17.26], [-1.06, 7.77, 18.44], [-3.16, 6.03, 19.69], [-1.06, 9.49, 20.89], [-3.16, 7.74, 22.14], [-1.06, 6.04, 23.32], [-3.16, 9.44, 24.55], [1.05, 4.27, 2.52], [3.16, 0.87, 3.75], [1.06, 2.56, 4.93], [3.16, 4.31, 6.17], [1.07, 0.84, 7.38], [3.16, 2.59, 8.6], [1.07, 4.29, 9.79], [3.16, 0.87, 11.03], [1.06, 2.58, 12.16], [3.15, 4.22, 13.52], [1.06, 2.6, 14.88], [3.17, 0.89, 16.05], [1.06, 4.3, 17.28], [3.17, 2.6, 18.44], [1.06, 0.85, 19.7], [3.16, 4.33, 20.89], [1.05, 2.57, 22.14], [3.16, 0.88, 23.32], [1.05, 4.27, 24.55], [1.05, 9.43, 2.52], [3.16, 6.04, 3.75], [1.05, 7.73, 4.93], [3.17, 9.49, 6.19], [1.04, 6.0, 7.38], [3.17, 7.76, 8.62], [1.04, 9.45, 9.79], [3.17, 6.02, 11.02], [1.05, 7.75, 12.16], [3.16, 9.39, 13.54], [1.05, 7.77, 14.88], [3.17, 6.07, 16.05], [1.06, 9.47, 17.28], [3.16, 7.77, 18.44], [1.05, 6.02, 19.69], [3.16, 9.49, 20.89], [1.06, 7.74, 22.14], [3.16, 6.04, 23.32], [1.05, 9.43, 24.55], [5.27, 9.43, 2.52], [7.38, 6.04, 3.75], [5.27, 7.73, 4.93], [7.38, 9.49, 6.19], [5.27, 6.01, 7.38], [7.38, 7.76, 8.62], [5.27, 9.46, 9.83], [7.38, 6.03, 11.02], [5.27, 7.7, 12.18], [7.38, 9.39, 13.54], [5.27, 7.82, 14.89], [7.38, 6.08, 16.05], [5.27, 9.5, 17.18], [7.38, 7.77, 18.44], [5.27, 6.02, 19.7], [7.38, 9.49, 20.89], [5.27, 7.74, 22.13], [7.38, 6.04, 23.32], [5.27, 9.44, 24.55], [-3.17, 6.84, 2.46], [-1.05, 8.62, 3.74], [-3.16, 10.32, 4.94], [-1.06, 6.9, 6.18], [-3.16, 8.58, 7.37], [-1.1, 5.19, 8.65], [-1.11, 8.58, 11.07], [-1.03, 6.8, 13.53], [-3.16, 5.28, 14.68], [-1.05, 8.66, 15.98], [-3.16, 6.9, 17.24], [-1.06, 5.18, 18.46], [-3.17, 8.6, 19.68], [-1.05, 6.91, 20.89], [-3.17, 10.33, 22.13], [-1.06, 8.62, 23.33], [-3.17, 6.85, 24.61], [1.05, 1.68, 2.46], [3.16, 3.45, 3.74], [1.05, 5.15, 4.94], [3.17, 1.73, 6.18], [1.04, 3.43, 7.38], [3.21, 0.02, 8.65], [1.06, 1.7, 9.8], [3.22, 3.42, 11.07], [1.06, 0.01, 12.26], [3.14, 1.64, 13.53], [1.04, 0.04, 14.8], [3.16, 3.5, 15.98], [1.06, 1.73, 17.26], [3.17, 0.01, 18.46], [1.05, 3.44, 19.7], [3.16, 1.74, 20.89], [1.05, 5.16, 22.13], [3.16, 3.45, 23.33], [1.05, 1.68, 24.61], [1.05, 6.84, 2.46], [3.16, 8.62, 3.75], [1.06, 10.32, 4.94], [3.16, 6.9, 6.18], [1.06, 8.59, 7.37], [3.16, 5.16, 8.61], [1.05, 6.87, 9.8], [3.16, 8.64, 11.09], [1.05, 5.18, 12.26], [3.17, 6.83, 13.53], [1.06, 5.2, 14.8], [3.15, 8.65, 15.98], [1.05, 6.89, 17.26], [3.16, 5.18, 18.45], [1.05, 8.6, 19.7], [3.16, 6.91, 20.89], [1.05, 10.33, 22.13], [3.16, 8.62, 23.33], [1.05, 6.84, 24.61], [5.27, 6.84, 2.46], [7.38, 8.62, 3.75], [5.27, 10.32, 4.93], [7.39, 6.9, 6.18], [5.27, 8.6, 7.38], [7.38, 5.16, 8.61], [5.27, 6.88, 9.81], [7.38, 8.64, 11.09], [5.27, 5.13, 12.26], [7.38, 6.83, 13.53], [5.27, 5.24, 14.77], [7.4, 8.65, 15.98], [5.27, 6.91, 17.26], [7.38, 5.18, 18.45], [5.27, 8.61, 19.67], [7.38, 6.91, 20.89], [5.27, 10.33, 22.13], [7.38, 8.62, 23.33], [5.27, 6.85, 24.61], [-3.16, 6.9, 9.77]], "top_of_the_easiest_route_A": [[-3.16, 6.12, 0.0], [-1.06, 7.74, 1.36], [-1.06, 7.74, 25.71], [1.06, 0.95, 0.0], [3.16, 2.57, 1.36], [3.16, 2.57, 25.71], [1.06, 6.12, 0.0], [3.16, 7.74, 1.36], [3.16, 7.74, 25.71], [5.27, 6.12, 0.0], [7.38, 7.74, 1.36], [7.38, 7.74, 25.71], [-3.16, 8.68, 0.0], [-1.06, 10.3, 1.26], [-1.06, 10.3, 25.81], [1.06, 3.52, 0.0], [3.16, 5.14, 1.26], [3.16, 5.14, 25.81], [1.06, 8.68, 0.0], [3.16, 10.3, 1.26], [3.16, 10.3, 25.81], [5.27, 8.68, 0.0], [7.38, 10.3, 1.26], [7.38, 10.3, 25.81], [-3.17, 9.43, 2.52], [-1.06, 6.04, 3.74], [-3.17, 7.74, 4.92], [-1.06, 9.49, 6.18], [-3.16, 6.02, 7.37], [-1.07, 7.75, 8.56], [-3.18, 9.46, 9.74], [-1.06, 6.04, 11.03], [-3.17, 7.76, 12.17], [-1.22, 9.41, 13.25], [-3.02, 7.86, 14.93], [-1.03, 6.13, 16.0], [-3.16, 9.49, 17.23], [-1.02, 7.78, 18.45], [-3.13, 6.02, 19.74], [-1.07, 9.49, 20.88], [-3.16, 7.74, 22.13], [-1.05, 6.04, 23.32], [-3.17, 9.43, 24.55], [1.05, 4.27, 2.52], [3.16, 0.88, 3.75], [1.05, 2.58, 4.93], [3.16, 4.32, 6.17], [1.05, 0.86, 7.38], [3.16, 2.6, 8.62], [1.05, 4.32, 9.82], [3.14, 0.9, 11.03], [1.06, 2.64, 12.2], [3.23, 4.22, 13.52], [1.04, 2.25, 14.85], [3.14, 0.85, 16.06], [1.08, 4.27, 17.31], [3.14, 2.61, 18.44], [1.06, 0.84, 19.72], [3.17, 4.31, 20.88], [1.05, 2.56, 22.14], [3.16, 0.87, 23.32], [1.05, 4.26, 24.55], [1.05, 9.44, 2.52], [3.16, 6.04, 3.75], [1.05, 7.75, 4.93], [3.16, 9.49, 6.18], [1.04, 6.03, 7.36], [3.16, 7.78, 8.62], [1.07, 9.51, 9.87], [3.13, 6.08, 10.98], [1.05, 7.83, 12.14], [3.1, 9.39, 13.56], [1.19, 7.46, 14.75], [3.19, 6.0, 16.02], [1.17, 9.46, 17.44], [3.14, 7.77, 18.48], [1.05, 6.01, 19.67], [3.17, 9.49, 20.91], [1.06, 7.73, 22.17], [3.16, 6.04, 23.32], [1.05, 9.43, 24.55], [5.27, 9.43, 2.52], [7.38, 6.04, 3.75], [5.27, 7.74, 4.92], [7.38, 9.48, 6.18], [5.27, 6.01, 7.37], [7.39, 7.76, 8.61], [5.28, 9.47, 9.79], [7.4, 6.06, 11.02], [5.3, 7.76, 12.17], [7.35, 9.41, 13.5], [5.26, 7.83, 14.9], [7.25, 6.26, 16.11], [5.28, 9.46, 17.25], [7.37, 7.79, 18.45], [5.28, 6.0, 19.69], [7.38, 9.49, 20.88], [5.28, 7.73, 22.14], [7.38, 6.04, 23.32], [5.28, 9.43, 24.56], [-3.17, 6.84, 2.46], [-1.06, 8.62, 3.74], [-3.17, 10.33, 4.93], [-1.06, 6.9, 6.15], [-3.17, 8.6, 7.36], [-1.06, 5.18, 8.61], [-3.15, 6.9, 9.81], [-3.18, 5.2, 12.27], [-1.04, 6.91, 13.49], [-3.17, 5.28, 14.79], [-0.03, 9.47, 15.34], [-3.16, 6.89, 17.29], [-1.06, 5.2, 18.42], [-3.16, 8.59, 19.65], [-1.04, 6.91, 20.9], [-3.17, 10.32, 22.13], [-1.06, 8.62, 23.32], [-3.17, 6.84, 24.61], [1.05, 1.68, 2.46], [3.16, 3.45, 3.74], [1.05, 5.17, 4.93], [3.16, 1.74, 6.17], [1.05, 3.44, 7.38], [3.16, 0.01, 8.61], [1.05, 1.73, 9.83], [3.17, 3.49, 11.07], [1.01, 0.07, 12.4], [3.23, 1.66, 13.53], [3.16, 3.41, 15.95], [1.02, 1.66, 17.25], [3.21, 0.03, 18.48], [1.05, 3.42, 19.7], [3.17, 1.74, 20.9], [1.06, 5.15, 22.12], [3.16, 3.45, 23.33], [1.05, 1.68, 24.61], [1.05, 6.85, 2.46], [3.16, 8.62, 3.74], [1.05, 10.33, 4.94], [3.16, 6.91, 6.18], [1.05, 8.62, 7.4], [3.14, 5.18, 8.59], [1.01, 6.92, 9.8], [3.18, 8.66, 11.09], [1.07, 5.25, 12.31], [3.26, 6.79, 13.5], [1.06, 5.0, 14.81], [3.11, 8.63, 15.98], [1.06, 6.91, 17.2], [3.16, 5.18, 18.45], [1.05, 8.58, 19.74], [3.17, 6.89, 20.9], [1.05, 10.32, 22.14], [3.17, 8.62, 23.34], [1.05, 6.84, 24.62], [5.27, 6.84, 2.46], [7.38, 8.62, 3.74], [5.27, 10.33, 4.93], [7.38, 6.9, 6.18], [5.27, 8.6, 7.37], [7.39, 5.15, 8.63], [5.28, 6.89, 9.79], [7.38, 8.65, 11.08], [5.24, 5.18, 12.13], [7.35, 6.79, 13.54], [5.33, 5.23, 14.8], [7.42, 8.72, 15.96], [5.22, 6.92, 17.29], [7.4, 5.18, 18.41], [5.27, 8.6, 19.7], [7.38, 6.9, 20.89], [5.28, 10.32, 22.15], [7.38, 8.61, 23.32], [5.27, 6.84, 24.61], [-1.07, 8.62, 10.97]]}, "notes_on_the_results": {"doubts": ["For Ni in place of Ru, with one Ru vacancy, at the boundary: in this narrow cell it can travel through its periodic image, by a closed row of displaced atoms or by leaving a part of itself behind, which is no lone defect's route. Such forms, and the hops whose proposed paths do so, were set aside. "]}, "run_times": ["search for forms and paths on the learned potential PET-MAD, 2 runs (175 atoms): 311 to 1,934 s each on 16 vCPUs (AMD EPYC, Intel Xeon).", "r²SCAN relaxations of forms, paths and saddles in the DFT code, 20 runs (175 atoms): 19 to 154 s each on one H100.", "force constants on the learned potential PET-MAD, from which DFT's optimiser starts, 18 runs (175 atoms): 37 to 153 s each on 8 vCPUs (AMD EPYC, Intel Xeon).", "search for forms and paths on the learned potential PET-MAD, 13 runs (127 to 175 atoms): 2 to 183 s each on 8 vCPUs (AMD EPYC, Intel Xeon).", "r²SCAN single point, with a search for lower electronic states, in the DFT code, 33 runs (127 to 176 atoms): 28 to 177 s each on one H100.", "PBEsol stresses of the perfect crystal, for its lattice, in the DFT code (2 atoms): 5 s on 16 vCPUs (AMD EPYC).", "PBEsol single point, with a search for lower electronic states, in the DFT code, 20 runs (127 to 176 atoms): 17 to 34 s each on one H100.", "RPBE stresses of the perfect crystal, for its lattice, in the DFT code (2 atoms): 5 s on 16 vCPUs (AMD EPYC).", "RPBE single point, with a search for lower electronic states, in the DFT code, 19 runs (127 to 175 atoms): 18 to 33 s each on one H100.", "RPBE single point, with a search for lower electronic states, in the DFT code, 2 runs (128 to 176 atoms): 17 to 20 s each on one H200.", "r²SCAN relaxations of forms, paths and saddles in the DFT code, 8 runs (127 atoms): 499 to 1,236 s each on 8 vCPUs (AMD EPYC 9755).", "PBEsol single point, with a search for lower electronic states, in the DFT code (128 atoms): 17 s on one H200."]}